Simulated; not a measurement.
{"material": "amorphous SiO₂/largely crystalline HfO₂ with an oxide layer of 75% Th and 25% Ge", "family": "dipole layers between amorphous silica and largely crystalline hafnia", "design": {"dopant": "Ge", "codopant": "Th", "share": 75}, "added_cations_1e14_per_cm2": {"Ge": 1.81, "Th": 5.44}, "method": "Learned potentials made this structure. NEP89 quenched the two films, and PET-MAD relaxed them, and then, with every mass set to 25 u, melted the middle of the stack at 5000 K, held it at 3200 K for 4.5 ps, cooled it to 1400 K in 9 ps and then to 100 K, and relaxed it. r²SCAN at 500 eV (PAW, Γ point, dipole correction) then relaxed it for up to 12 steps, towards 0.12 eV/Å. Atoms tagged 0 stayed where the potentials put them, and those tagged 2 moved as one body. The undoped stacks' and crystalline oxides' values were calculated beforehand in the DFT code, with the same PAW files. A threshold shift is the vacuum step of a blank, which is the same stack with a layer of HfO₂, less this stack's.", "check_against_measurements": "This method missed its check: for six elements, differences between mean shifts were 0.32 V off, where 0.25 was allowed and predicting no change gives 0.44. That supports a large change's direction, and not its size. The other quantities are unchecked. No measured shift was compared for Ge. No measured shift was compared for Th.", "limits": "There is no silicon channel, gate metal or fixed charge, and the layer was put at the interface by hand. The potentials have no explicit long-range electrostatics. PET-MAD's energies favour large dipoles more than r²SCAN's do, so it probably exaggerates differences between layers. The slab's free faces can set its gap. The melt's height is fixed by an assumed volume for each oxide, which the added thickness mostly repeats.", "note": "This is one small glass. Its step scatters from glass to glass by 0.6 to 1.2 V, depending on the layer, so only the mean of many is a prediction. A state's shares are as the DFT code divides it among the atoms, and another division would give other shares.", "zero_of_the_shifts": "The blank only adds HfO₂ to HfO₂, which should shift nothing, yet its vacuum step lies 0.26 ± 0.05 V from that of the stack with no layer, for an unknown cause. So the zero of these shifts is unsure by about that much, and those from the blank were mostly more negative than the measured ones.", "threshold_shift_of_all_cells_V": {"mean": -0.305, "standard_error": 0.062, "cells": 126, "mean_from_the_stack_with_no_layer": -0.036}, "r2SCAN": {"vacuum_step_hafnia_less_silica_eV": -1.587, "slab_gap_eV": 3.847, "highest_filled_state_shares": {"O": 0.95, "Si": 0.03, "Hf": 0.0, "Th": 0.02, "Ge": 0.0}, "lowest_empty_state_shares": {"O": 0.49, "Si": 0.0, "Hf": 0.26, "Th": 0.04, "Ge": 0.21}, "threshold_shift_V": -0.057, "largest_force_left_eV_per_angstrom": 0.096, "dopants": {"Ge": {"effective_coordination_number": 4.42, "oxygen_bond_angstrom": 1.82, "share_of_its_oxygens_on_Si": 0.22, "share_of_its_oxygens_on_Hf": 0.67}, "Th": {"effective_coordination_number": 6.03, "oxygen_bond_angstrom": 2.371, "share_of_its_oxygens_on_Si": 0.31, "share_of_its_oxygens_on_Hf": 0.72}}, "Si_O_Si_bridges": 42, "oxygens_on_one_Si": 12, "O_O_bonds": 0}, "structure_from_the_learned_potentials": {"cell_angstrom": [10.5, 10.5, 30.0], "elements": "O O O O O O Si Si Si O O O Si O Si Si Si Si O O O O O Si O O O Si O O Si O O O Si O O O Si O O Si O O O O O Si Si O Si O O O O O Si O O Si O Si O Si Si Si O O Si O O O O Hf Hf O Hf Hf O O Hf O O O Hf O O O O O O O Hf O Hf O O O O O Hf Hf O O O Hf Hf Hf O Hf O Hf O O O Hf O Hf O O O O O Hf O O O O O Hf O O Hf O Hf O O O Hf O O Hf Hf O O O O O O Th Th O Th O O O O Th O Ge O Th Ge Th O O O O", "tags": "110011000000110100011000011101011011011011000001000010111000010101010111122221121222212121222121212221222112111121121212212111122212111111112212111111111111111111111111", "positions_angstrom": [[9.622, 7.337, 12.94], [3.485, 5.323, 10.808], [2.245, 6.961, 6.21], [9.739, 0.756, 5.423], [1.896, 0.994, 11.288], [6.662, 10.49, 10.764], [4.377, 3.445, 6.991], [8.325, 4.834, 6.771], [2.793, 5.748, 7.138], [3.972, 4.904, 6.359], [1.731, 2.239, 9.061], [9.006, 8.667, 5.751], [4.529, 1.179, 14.298], [4.219, 10.208, 14.886], [6.05, 4.673, 8.999], [6.227, 10.336, 12.342], [5.438, 9.182, 6.827], [8.047, 7.608, 6.548], [8.058, 1.578, 7.194], [1.728, 3.596, 11.349], [3.88, 7.834, 10.543], [2.16, 9.079, 7.96], [0.265, 2.458, 7.0], [9.608, 6.411, 8.782], [4.755, 3.789, 8.551], [6.97, 4.18, 10.331], [5.232, 8.975, 12.405], [1.219, 10.058, 11.514], [3.973, 8.956, 6.152], [9.208, 4.768, 12.067], [6.451, 1.424, 7.072], [7.496, 3.175, 12.863], [2.443, 5.382, 13.223], [10.213, 9.863, 7.63], [9.882, 6.238, 11.774], [10.134, 2.096, 11.233], [1.187, 9.284, 5.553], [5.622, 6.138, 9.514], [2.024, 2.993, 15.158], [9.506, 5.06, 7.884], [9.18, 6.475, 10.324], [2.157, 5.089, 11.68], [5.422, 9.258, 8.47], [1.712, 4.614, 7.61], [3.032, 2.526, 6.877], [6.487, 8.022, 6.421], [5.645, 2.652, 6.359], [4.087, 6.45, 9.842], [9.346, 2.083, 6.334], [3.34, 6.514, 8.45], [2.411, 8.58, 6.424], [6.914, 4.845, 7.618], [5.174, 1.011, 12.8], [8.411, 7.38, 8.157], [0.642, 9.448, 10.123], [0.086, 10.103, 12.678], [1.151, 2.274, 10.642], [0.404, 7.352, 8.554], [8.251, 6.157, 5.834], [1.647, 2.975, 7.632], [6.047, 0.08, 6.268], [3.914, 9.141, 11.412], [5.942, 1.275, 8.604], [7.581, 4.492, 11.844], [10.173, 9.781, 6.009], [5.567, 10.494, 9.532], [8.738, 3.546, 5.85], [4.184, 10.39, 10.396], [0.667, 8.96, 8.574], [1.683, 2.447, 16.665], [2.478, 9.216, 12.145], [3.186, 2.092, 14.452], [5.745, 6.929, 19.902], [2.029, 4.306, 23.045], [9.026, 4.3, 23.051], [0.277, 0.165, 22.753], [0.282, 6.89, 24.146], [9.289, 5.586, 19.315], [5.515, 9.348, 20.977], [7.28, 5.415, 22.766], [8.088, 8.8, 17.234], [7.28, 0.166, 22.76], [5.531, 5.746, 24.577], [0.261, 2.886, 22.562], [3.778, 1.637, 24.146], [4.847, 0.834, 17.438], [2.027, 0.497, 24.563], [6.657, 1.748, 19.068], [5.526, 2.934, 24.53], [0.457, 6.813, 18.961], [2.037, 8.19, 24.509], [3.796, 8.139, 22.558], [0.273, 1.638, 24.145], [6.279, 8.151, 16.438], [3.787, 6.892, 24.145], [2.614, 4.517, 15.618], [9.032, 8.187, 24.523], [7.564, 4.508, 18.984], [2.033, 5.75, 24.569], [2.02, 2.936, 24.512], [5.532, 9.551, 23.041], [0.086, 8.411, 20.249], [9.028, 0.492, 24.571], [3.781, 0.166, 22.751], [5.537, 8.188, 24.521], [5.444, 0.018, 19.275], [6.687, 1.86, 16.884], [5.532, 4.301, 23.054], [4.406, 6.991, 14.652], [3.794, 3.205, 20.479], [2.018, 10.403, 17.306], [7.528, 3.038, 20.334], [5.523, 0.491, 24.569], [8.095, 6.99, 18.27], [3.516, 3.544, 18.51], [7.276, 1.638, 24.153], [1.845, 3.82, 20.865], [9.028, 9.551, 23.044], [9.303, 1.972, 19.832], [9.035, 5.744, 24.575], [3.786, 2.887, 22.564], [1.991, 8.922, 20.776], [3.784, 5.414, 22.761], [10.411, 8.825, 14.336], [7.446, 9.991, 13.321], [5.599, 3.891, 20.895], [4.089, 9.058, 18.744], [9.019, 2.935, 24.529], [7.274, 2.884, 22.568], [2.03, 9.556, 23.038], [8.05, 0.337, 17.015], [0.278, 5.412, 22.76], [7.328, 8.067, 20.472], [8.985, 9.424, 20.952], [2.947, 1.508, 18.029], [7.048, 9.356, 18.942], [1.517, 8.249, 15.268], [9.237, 4.196, 20.934], [3.842, 7.903, 20.397], [9.045, 6.936, 20.732], [0.276, 8.137, 22.56], [7.284, 6.892, 24.152], [6.743, 3.913, 14.708], [7.286, 8.136, 22.563], [3.841, 6.558, 17.289], [5.753, 1.881, 15.098], [8.776, 8.252, 15.39], [4.918, 4.281, 14.077], [9.939, 9.326, 18.363], [6.832, 7.53, 14.132], [10.314, 0.834, 17.462], [10.194, 0.196, 15.196], [2.14, 5.353, 18.147], [0.173, 4.146, 18.779], [0.95, 6.116, 11.368], [3.079, 6.16, 19.95], [6.109, 3.803, 16.797], [3.477, 8.725, 16.302], [0.677, 2.912, 14.268], [3.68, 5.411, 14.424], [7.139, 5.751, 15.465], [9.489, 1.762, 13.425], [0.282, 2.954, 20.233], [6.064, 5.929, 17.654], [3.941, 1.316, 19.95], [1.294, 1.715, 19.263], [6.894, 5.723, 12.691], [8.19, 2.598, 15.509]]}, "structure_after_r2SCAN": {"cell_angstrom": [10.5, 10.5, 30.0], "elements": "O O O O O O Si Si Si O O O Si O Si Si Si Si O O O O O Si O O O Si O O Si O O O Si O O O Si O O Si O O O O O Si Si O Si O O O O O Si O O Si O Si O Si Si Si O O Si O O O O Hf Hf O Hf Hf O O Hf O O O Hf O O O O O O O Hf O Hf O O O O O Hf Hf O O O Hf Hf Hf O Hf O Hf O O O Hf O Hf O O O O O Hf O O O O O Hf O O Hf O Hf O O O Hf O O Hf Hf O O O O O O Th Th O Th O O O O Th O Ge O Th Ge Th O O O O", "tags": "110011000000110100011000011101011011011011000001000010111000010101010111122221121222212121222121212221222112111121121212212111122212111111112212111111111111111111111111", "positions_angstrom": [[9.726, 7.103, 12.848], [3.462, 5.142, 10.675], [2.245, 6.961, 6.21], [9.739, 0.756, 5.423], [1.945, 0.905, 11.278], [6.711, 10.48, 10.676], [4.377, 3.445, 6.991], [8.325, 4.834, 6.771], [2.793, 5.748, 7.138], [3.972, 4.904, 6.359], [1.731, 2.239, 9.061], [9.006, 8.667, 5.751], [4.356, 1.004, 14.073], [4.04, 10.022, 14.607], [6.05, 4.673, 8.999], [6.278, 10.382, 12.244], [5.438, 9.182, 6.827], [8.047, 7.608, 6.548], [8.058, 1.578, 7.194], [1.723, 3.435, 11.433], [3.923, 7.664, 10.696], [2.16, 9.079, 7.96], [0.265, 2.458, 7.0], [9.608, 6.411, 8.782], [4.755, 3.789, 8.551], [6.971, 4.059, 10.239], [5.394, 8.942, 12.358], [1.298, 9.962, 11.504], [3.973, 8.956, 6.152], [9.191, 4.594, 11.928], [6.451, 1.424, 7.072], [7.433, 2.993, 12.718], [2.361, 5.482, 13.041], [10.213, 9.863, 7.63], [9.882, 6.048, 11.646], [10.126, 1.904, 11.118], [1.187, 9.284, 5.553], [5.635, 6.118, 9.545], [1.879, 2.767, 14.936], [9.506, 5.06, 7.884], [9.09, 6.449, 10.296], [2.127, 4.96, 11.543], [5.422, 9.258, 8.47], [1.712, 4.614, 7.61], [3.032, 2.526, 6.877], [6.487, 8.022, 6.421], [5.645, 2.652, 6.359], [4.08, 6.363, 9.84], [9.346, 2.083, 6.334], [3.34, 6.514, 8.45], [2.411, 8.58, 6.424], [6.914, 4.845, 7.618], [5.099, 0.956, 12.617], [8.411, 7.38, 8.157], [0.679, 9.407, 10.118], [0.135, 9.889, 12.627], [1.152, 2.16, 10.632], [0.404, 7.352, 8.554], [8.251, 6.157, 5.834], [1.647, 2.975, 7.632], [6.047, 0.08, 6.268], [4.002, 9.05, 11.429], [5.942, 1.275, 8.604], [7.577, 4.318, 11.739], [10.173, 9.781, 6.009], [5.571, 10.486, 9.507], [8.738, 3.546, 5.85], [4.208, 10.276, 10.38], [0.667, 8.96, 8.574], [1.658, 2.196, 16.456], [2.563, 9.148, 12.153], [3.017, 1.916, 14.155], [5.697, 6.523, 19.657], [1.994, 3.833, 22.756], [8.991, 3.827, 22.762], [0.242, -0.308, 22.464], [0.247, 6.417, 23.857], [9.243, 5.199, 19.05], [5.46, 8.916, 20.706], [7.245, 4.942, 22.477], [8.049, 8.494, 17.035], [7.245, -0.307, 22.471], [5.496, 5.273, 24.288], [0.226, 2.414, 22.273], [3.743, 1.164, 23.857], [4.776, 0.391, 17.19], [1.992, 0.024, 24.274], [6.578, 1.363, 18.821], [5.491, 2.461, 24.242], [0.401, 6.418, 18.638], [2.002, 7.717, 24.22], [3.761, 7.666, 22.269], [0.238, 1.165, 23.856], [6.209, 7.864, 16.227], [3.752, 6.419, 23.857], [2.463, 4.305, 15.343], [8.998, 7.714, 24.234], [7.534, 4.126, 18.718], [1.998, 5.277, 24.28], [1.986, 2.463, 24.223], [5.497, 9.078, 22.753], [0.048, 7.991, 19.951], [8.994, 0.019, 24.282], [3.746, -0.307, 22.462], [5.502, 7.715, 24.232], [5.36, -0.374, 19.048], [6.595, 1.509, 16.666], [5.497, 3.828, 22.765], [4.389, 6.808, 14.414], [3.746, 2.888, 20.202], [1.976, 10.104, 17.068], [7.475, 2.649, 20.046], [5.488, 0.018, 24.28], [8.012, 6.664, 18.095], [3.482, 3.211, 18.235], [7.241, 1.165, 23.864], [1.792, 3.432, 20.609], [8.993, 9.078, 22.755], [9.256, 1.595, 19.498], [9.0, 5.271, 24.286], [3.751, 2.414, 22.276], [1.948, 8.478, 20.496], [3.749, 4.941, 22.472], [10.416, 8.549, 14.219], [7.565, 10.297, 13.183], [5.573, 3.504, 20.623], [4.036, 8.65, 18.501], [8.984, 2.462, 24.24], [7.239, 2.412, 22.279], [1.995, 9.083, 22.749], [7.976, 0.002, 16.792], [0.243, 4.939, 22.471], [7.305, 7.657, 20.177], [8.947, 8.99, 20.663], [2.92, 1.189, 17.772], [6.987, 9.012, 18.715], [1.47, 7.906, 15.176], [9.214, 3.773, 20.65], [3.796, 7.461, 20.125], [9.026, 6.504, 20.489], [0.241, 7.664, 22.271], [7.249, 6.419, 23.864], [6.592, 3.613, 14.553], [7.251, 7.663, 22.274], [3.756, 6.212, 16.972], [5.546, 1.675, 14.948], [8.695, 7.994, 15.166], [4.789, 4.092, 13.89], [9.879, 8.948, 18.103], [6.732, 7.25, 14.004], [10.269, 0.521, 17.255], [10.153, -0.092, 15.086], [2.062, 4.972, 17.804], [0.137, 3.754, 18.507], [0.894, 5.889, 11.07], [3.071, 5.717, 19.629], [6.008, 3.47, 16.641], [3.464, 8.489, 16.093], [0.483, 2.722, 14.167], [3.582, 5.256, 14.23], [7.017, 5.443, 15.298], [9.351, 1.456, 13.279], [0.238, 2.569, 19.958], [5.971, 5.579, 17.46], [3.905, 0.994, 19.681], [1.264, 1.336, 19.028], [6.858, 5.544, 12.546], [8.04, 2.29, 15.332]]}, "run_times": ["melt and quench of 2 cells with the learned potential PET-MAD, 64 runs (168 atoms): 3,576 to 6,918 s each on 4 vCPUs (AMD EPYC, Intel Xeon).", "r²SCAN relaxation, 127 runs (168 atoms): 183 to 1,219 s each on 16 vCPUs (AMD EPYC, Intel Xeon).", "HSE06 single point, 4 runs (168 atoms): 518 to 1,259 s each on 16 vCPUs (AMD EPYC, Intel Xeon)."]}